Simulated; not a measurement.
{"formula": "Np2O2Se", "space_group": "P-3m1", "property": "effective masses", "method": {"name": "r²SCAN without spin–orbit coupling or phonons, as the bare bands' conductivity masses, averaged over each edge's carriers at 300 K", "program": "The DFT code and BoltzTraP2 26.3.1"}, "notes": ["A carrier's mass is the harmonic mean over directions.", "The distance to the next band is the least at one k-point, among the states within 0.1 eV of the edge.", "The masses are averaged over magnetic domains.", "The moments are held in their order, which a real crystal may have lost at 300 K. Another order, even of nearly the same energy, can halve or double a heavy mass.", "In reality an actinide's 5f bands are much changed by spin–orbit coupling and by correlation, which are left out, so the figures for any edge that is made of them are only a rough guide.", "The remaining notes are on the crystal's structure and ground state.", "A partly filled 5f shell has several states in r²SCAN, and a calculation can end in one that is up to 0.1 eV per atom above the lowest, with another gap and another ranking of the magnetic orders.", "The ground state's moments on neptunium are the spins alone, without the orbital moments that spin–orbit coupling brings. The real moments on neptunium, and their order, may be quite different, or they may vanish.", "r²SCAN puts the filled 5f levels of neptunium too high and the empty ones too low, so the real gap may be much wider than r²SCAN's, as it was by 1.5 to 2 eV in our tests of three dioxides.", "With spin–orbit coupling a gap in r²SCAN is usually too narrow, so it needn't be nearer the real one than the gap without.", "r²SCAN can choose the wrong magnetic order, or give one to a crystal that really has none."], "caution": "Some of these results are doubtful; see the notes after them.", "structure": {"cell": {"a": 3.962, "c": 7.075}, "sites": [["Np", "2d", "1/3", "2/3", 0.2875], ["O", "2d", "1/3", "2/3", 0.6236], ["Se", "1a", 0, 0, 0]], "relaxed_in": "r²SCAN", "starting_structure": "a calculated one from the Alexandria database"}, "values": {"electron_mass_mₑ": 1.5, "electron_masses_by_direction_mₑ": {"in the ab plane": 1.2, "along c": 3.4}, "electron_density_of_states_mass_mₑ": 2.5, "effective_density_of_conduction_states_at_300_K_per_cm3": 1e+20, "distance_to_the_next_conduction_band_of_its_spin_eV": 0.12, "hole_mass_mₑ": 6.2, "hole_masses_by_direction_mₑ": {"in the ab plane": 5.2, "along c": 9.7}, "hole_density_of_states_mass_mₑ": 14, "effective_density_of_valence_states_at_300_K_per_cm3": 1.3e+21, "distance_to_the_next_valence_band_of_its_spin_eV": 0.0}, "ground_state": {"method": "r²SCAN", "program": "dft", "energy_above_hull_meV_per_atom": 0, "magnetic_order": "antiferromagnetic", "kind_of_order_is_decided_in_this_method": false}, "notes_on_the_results": {"notes": ["The gap of these bands, 0.92 eV, is well under HSE06's, 1.97, so their edges may be other states than the real ones, or have other shapes.", "The magnetic cell is twice as large as the crystal's primitive cell. That folds the bands, so the next band can be the same one, brought from another wavevector.", "The remaining notes are on the crystal's structure and ground state.", "In its magnetic order, a distortion strains the crystal by up to 0.4% and shifts atoms by up to 0.02 Å, which is averaged out in the structure that is given.", "Its orders lie further apart than couplings of spins could put them, mostly by their fillings of the 5f orbitals, so the order is in doubt."], "on_the_method": {"known_error": "We have no test on magnets or on bands as narrow as its holes', whose masses depend strongly on the functional, and whose real carriers often hop as small polarons."}}, "run_times": {"this_property": ["r²SCAN single point with band energies, 6 runs (10 atoms, 192 k-points, spin-polarised): from 71 s (bands at 80 k-points) to 3.3 min (bands at 265 k-points) on 16 vCPUs, summing to 12 min.", "BoltzTraP2, band interpolation and Boltzmann transport (10 atoms, 20 bands, 607 irreducible k-points): 12 s on 4 vCPUs (AMD EPYC).", "Together these used 3.1 vCPU-hours."]}}